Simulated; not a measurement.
{"fragment": "H", "formula": "H", "covered_by": "N(CH3)2*, 6 in the cell, or 3.9 a nm²", "face": "TaSi₂(10-12)", "about": "Part of a network of reactions for the thermal atomic layer deposition of TaSi2 on itself. The slab was cut from the crystal at rev-vdW-DF2's lattice (a = 4.800, c = 6.586 Å), and is 7.6 Å thick, with its lowest 52% of atoms held and Si outermost. In rev-vdW-DF2 it had the lowest surface energy of 24 endings of 6 low-index faces that aren't polar, each in its smallest cell, at chemical potentials midway between those of the film's equilibria with its two neighbouring solids. In rev-vdW-DF2's tests of this slab with Cl, CO and an adatom, a finer k-mesh than the energies' moved an energy of adsorption by up to 0.009 eV (0.6%), a wider cell (where the site was the same) by 0.01 eV (0.7%), and more held layers by 0.06 eV (3.8%), where the percentages are of those energies' mean size.", "method": "Plane-wave PAW DFT in our DFT code. rev-vdW-DF2 made the structures and vibrations, from starts that learned potentials proposed, and r²SCAN+rVV10, optB88-vdW and RPBE are single points on those structures. optB88-vdW is close kin to rev-vdW-DF2, so their agreement shows little. RPBE has no dispersion, so it binds large fragments too weakly, to the slab and to each other. A star marks what is adsorbed. Energies are electronic, with no zero-point energy unless they say so. PET-MAD ran with D3 dispersion. The slab is Ta27Si60, with its lowest 45 atoms held, in a cell of 1.53 nm² by 25 Å, with a dipole correction. Its k-mesh is 2×2 shifted for structures and 3×3 shifted for energies, which are extrapolated from a Gaussian smearing of 0.2 eV. Each energy had a search for lower electronic states. rev-vdW-DF2's also tested for a magnet, and the other methods have spin only where it found one. In a bond or a structure the slab's atoms are marked (s) and the layer's (l), and z is from the slab's highest atom under the layer alone. Atoms count as bonded within 1.22 times the sum of their covalent radii plus 0.1 Å, and hollows of different stacking aren't told apart. Wavenumbers are with the slab held still, so by the reduced mass the stretch of a bond to one of its atoms is too low, by up to about half where that atom is much the lighter. The layer is held still too, so the stretch of a heavy atom's bond to one of its light atoms can be several times too low. The layer's copies are spectators, and whatever the equation names is added to them. Every structure has that same count, which stay whole on the slab but are arranged anew, and its energy is taken against the layer alone, as its own search arranged it, which needn't be the lowest way. What is added can squeeze the spectators into the rest of a small cell, which can cost more than on a wide face at this coverage. Only a metal atom that is added, bare or in a complex, may bond to spectators, and not if one of its ligands is their like. Any other bond to one counts as another species, and so as another step. Whether such a layer would form, or last at a process's temperature, isn't tested here.", "the_layer_alone_in_rev-vdW-DF2": {"copies_by_their_bonds": {"N to 1 Si and 1 Ta": 3, "N to 1 Si": 3}}, "known_errors": ["Against 9 binding energies of H, O and small molecules on Ru, Rh and Ir, derived from measurements, the mean absolute error was 0.33 eV (29% of the mean size) in rev-vdW-DF2, 0.49 (43%) in r²SCAN+rVV10, 0.33 (29%) in optB88-vdW and 0.29 (25%) in RPBE. In rev-vdW-DF2, all of them were too strong. RPBE's error is mostly that of NH₃ and two alkanes, which it binds too weakly or not at all. In rev-vdW-DF2, 7 differences between them of over 0.2 eV (0.61 on average) were 25% off, and 100% had the right sign. So rev-vdW-DF2 missed our pass mark (0.2 eV and 25%, with differences under 50% off and 85% right in sign). Trends between faces are barely tested. No measured case had a halogen, a precursor or a large ligand, or was on Mo or a compound.", "That check is of clean faces. Among spectators only two values were checked, water's binding among O on Ru and CO's barrier to burning among O on Rh (with 0.44 of a layer, against the measured 0.5), and the mean absolute error was 0.18 eV (20% of the mean size) in rev-vdW-DF2, 0.33 (37%) in r²SCAN+rVV10, 0.18 (21%) in optB88-vdW and 0.27 (30%) in RPBE. These are too few for a pass.", "A lower arrangement may exist. A fragment that is no step's reactant has seldom had such a start.", "Of 161 random states and tops on covered faces, a search twice as long from another seed found one lower by over 0.1 eV for 29 (18%), by 1.12 eV at most, and only a higher one for 25. It found one for 1 of the 2 that had none.", "In 14 random cases with no spin in the narrower cells, VASP's r²SCAN+rVV10 gave the saddles' heights over their two ends within 0.008 eV of this program's on average (1.0% of their mean size), and 0.04 eV at worst."], "search": "The learned potential PET-MAD relaxed 62 starts, and then 32 changes to the lowest. Some were set aside, as a spectator broke up (3 starts). Another learned potential relaxed the lowest again. DFT relaxed 5 of the proposed structures.", "reaction": "0.5 H2(g) → H*", "its_energy_eV": {"covered": {"rev-vdW-DF2": -0.4, "r²SCAN+rVV10": -0.42, "optB88-vdW": -0.42, "RPBE": -0.21, "range": "0.21 eV, 58% of their mean size (0.02 eV without RPBE)", "signs": "agree"}, "clean": {"rev-vdW-DF2": -0.36, "r²SCAN+rVV10": -0.46, "optB88-vdW": -0.33, "RPBE": -0.22}}, "rise_from_the_clean_face_eV": {"rev-vdW-DF2": -0.04, "r²SCAN+rVV10": 0.04, "optB88-vdW": -0.09, "RPBE": 0.01, "range": "0.13 eV, of values near zero (0.13 eV without RPBE)", "signs": "differ"}, "in_rev-vdW-DF2": {"bonded": "H to 2 Ta", "bonded_on_the_clean_face": "H to 1 Si and 1 Ta", "bonds_to_the_slab_Å": {"H1–Ta(s)": [1.94, 1.98]}, "bader_charge_e": -0.51, "work_function_eV": {"the_layer_alone": 3.4, "with_it": 3.35}, "wavenumbers_cm-1": "518 1077 1293", "to_the_nearest_spectators_Å": ["H1–H(l) 2.30", "H1–H(l) 2.53", "H1–H(l) 2.66"], "structure_Å": "H1 0.00 0.00 -0.53; Ta(s) -1.31 0.70 -1.78; Ta(s) 1.67 -0.35 -1.54; H(l) 1.06 0.52 1.44; H(l) 0.73 -1.85 1.02; H(l) -1.65 0.58 1.47"}, "notes_on_the_results": {"doubts": ["H*, with the layer, moves an atom of the slab by about 1.41 Å, so it doesn't simply lie on the face as that was cut."]}, "run_times": ["a search for a fragment's layers with the learned potential PET-MAD (195 atoms): 5,855 s on 16 vCPUs (Intel Xeon).", "anneals by molecular dynamics, and relaxations with a learned potential, and not DFT (141 atoms): 106 s on one shared H100.", "relaxations with a learned potential, and not DFT, 2 runs (141 to 142 atoms): 1 to 2 s each on one shared H100.", "rev-vdW-DF2 relaxation of a slab in our DFT code, 10 runs (141 to 142 atoms): 194 to 355 s each on 16 vCPUs (AMD EPYC, Intel Xeon).", "rev-vdW-DF2 single point on a slab in our DFT code, with a search for lower electronic states, 3 runs (141 to 142 atoms): 39 to 672 s each on 16 vCPUs (AMD EPYC).", "a search for a fragment's poses with the learned potential PET-MAD (88 atoms): 62 s on 16 vCPUs (AMD EPYC).", "a search for a fragment's poses among spectators with the learned potential PET-MAD (142 atoms): 807 s on 16 vCPUs (Intel Xeon).", "r²SCAN+rVV10 single point on a slab in our DFT code, with a search for lower electronic states, 2 runs (141 to 142 atoms): 245 to 370 s each on 16 vCPUs (AMD EPYC).", "optB88-vdW single point on a slab in our DFT code, with a search for lower electronic states, 2 runs (141 to 142 atoms): 78 to 107 s each on 16 vCPUs (AMD EPYC).", "RPBE single point on a slab in our DFT code, with a search for lower electronic states, 2 runs (141 to 142 atoms): 66 to 116 s each on 16 vCPUs (AMD EPYC).", "rev-vdW-DF2 force constants of an adsorbate by finite differences in our DFT code (142 atoms): 268 s on 16 vCPUs (Intel Xeon)."]}